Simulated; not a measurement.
{"material": "amorphous SiO₂/largely crystalline HfO₂ with an oxide layer of 50% Be and 50% Nb", "family": "dipole layers between amorphous silica and largely crystalline hafnia", "design": {"dopant": "Nb", "codopant": "Be", "share": 50}, "added_cations_1e14_per_cm2": {"Be": 3.63, "Nb": 3.63}, "method": "Learned potentials made this structure. NEP89 quenched the two films, and PET-MAD relaxed them, and then, with every mass set to 25 u, melted the middle of the stack at 5000 K, held it at 3200 K for 4.5 ps, cooled it to 1400 K in 9 ps and then to 100 K, and relaxed it. r²SCAN at 500 eV (PAW, Γ point, dipole correction) then relaxed it for up to 12 steps, towards 0.12 eV/Å. Atoms tagged 0 stayed where the potentials put them, and those tagged 2 moved as one body. The undoped stacks' and crystalline oxides' values were calculated beforehand in the DFT code, with the same PAW files. A threshold shift is the vacuum step of a blank, which is the same stack with a layer of HfO₂, less this stack's.", "check_against_measurements": "This method missed its check: for six elements, differences between mean shifts were 0.32 V off, where 0.25 was allowed and predicting no change gives 0.44. That supports a large change's direction, and not its size. The other quantities are unchecked. No measured shift was compared for Be. No measured shift was compared for Nb.", "limits": "There is no silicon channel, gate metal or fixed charge, and the layer was put at the interface by hand. The potentials have no explicit long-range electrostatics. PET-MAD's energies favour large dipoles more than r²SCAN's do, so it probably exaggerates differences between layers. The slab's free faces can set its gap. The melt's height is fixed by an assumed volume for each oxide, which the added thickness mostly repeats.", "note": "This is one small glass. Its step scatters from glass to glass by 0.6 to 1.2 V, depending on the layer, so only the mean of many is a prediction. A state's shares are as the DFT code divides it among the atoms, and another division would give other shares.", "zero_of_the_shifts": "The blank only adds HfO₂ to HfO₂, which should shift nothing, yet its vacuum step lies 0.26 ± 0.05 V from that of the stack with no layer, for an unknown cause. So the zero of these shifts is unsure by about that much, and those from the blank were mostly more negative than the measured ones. This layer's mean shift is negative from the blank and positive from the stack with no layer, so the calculation doesn't show which way it moves a threshold.", "threshold_shift_of_all_cells_V": {"mean": -0.103, "standard_error": 0.074, "cells": 126, "mean_from_the_stack_with_no_layer": 0.166}, "r2SCAN": {"vacuum_step_hafnia_less_silica_eV": -0.009, "slab_gap_eV": 3.343, "highest_filled_state_shares": {"O": 0.96, "Si": 0.0, "Hf": 0.04, "Be": 0.0, "Nb": 0.0}, "lowest_empty_state_shares": {"O": 0.33, "Si": 0.0, "Hf": 0.1, "Be": 0.0, "Nb": 0.57}, "threshold_shift_V": -1.636, "largest_force_left_eV_per_angstrom": 0.136, "dopants": {"Be": {"effective_coordination_number": 3.25, "oxygen_bond_angstrom": 1.583, "share_of_its_oxygens_on_Si": 0.2, "share_of_its_oxygens_on_Hf": 0.5}, "Nb": {"effective_coordination_number": 4.44, "oxygen_bond_angstrom": 1.906, "share_of_its_oxygens_on_Si": 0.16, "share_of_its_oxygens_on_Hf": 0.68}}, "Si_O_Si_bridges": 44, "oxygens_on_one_Si": 7, "O_O_bonds": 0}, "structure_from_the_learned_potentials": {"cell_angstrom": [10.5, 10.5, 29.0], "elements": "O O O O O O Si Si Si O O O Si O Si Si Si Si O O O O O Si O O O Si O O Si O O O Si O O O Si O O Si O O O O O Si Si O Si O O O O O Si O O Si O Si O Si Si Si O O Si O O O O Hf Hf O Hf Hf O O Hf O O O Hf O O O O O O O Hf O Hf O O O O O Hf Hf O O O Hf Hf Hf O Hf O Hf O O O Hf O Hf O O O O O Hf O O O O O Hf O O Hf O Hf O O O Hf O O Hf Hf O Be O Be Be O Nb Nb Nb O O Be O O O O O O O Nb O O O", "tags": "1100110000001101000110000111010110110110110000010000101110000101010101111222211212222121212221212122212221121111211212122121111222121111111122121111111111111111111111", "positions_angstrom": [[0.067, 8.127, 12.628], [0.271, 9.189, 10.161], [2.245, 6.961, 6.224], [9.739, 0.756, 5.437], [3.224, 9.393, 12.598], [5.792, 8.81, 11.69], [4.377, 3.445, 7.005], [8.325, 4.834, 6.785], [2.793, 5.748, 7.152], [3.972, 4.904, 6.373], [1.731, 2.239, 9.075], [9.006, 8.667, 5.765], [2.404, 0.297, 12.863], [9.687, 6.199, 14.456], [6.05, 4.673, 9.013], [7.127, 9.709, 11.933], [5.438, 9.182, 6.841], [8.047, 7.608, 6.562], [8.058, 1.578, 7.208], [10.259, 2.214, 11.135], [3.716, 7.783, 10.607], [2.16, 9.079, 7.974], [0.265, 2.458, 7.014], [9.608, 6.411, 8.796], [4.755, 3.789, 8.565], [6.808, 3.592, 10.067], [7.984, 4.229, 14.865], [9.868, 8.204, 11.167], [3.973, 8.956, 6.166], [9.85, 1.988, 13.919], [6.451, 1.424, 7.085], [6.73, 0.513, 10.753], [3.598, 3.969, 13.289], [10.213, 9.863, 7.644], [9.482, 2.738, 12.491], [7.928, 2.32, 12.148], [1.187, 9.284, 5.567], [5.686, 6.123, 9.587], [4.505, 2.578, 13.338], [9.506, 5.06, 7.898], [9.503, 6.716, 10.437], [2.755, 4.695, 12.045], [5.422, 9.258, 8.484], [1.712, 4.614, 7.624], [3.032, 2.526, 6.891], [6.487, 8.022, 6.435], [5.645, 2.652, 6.373], [4.093, 6.412, 9.891], [9.346, 2.083, 6.348], [3.34, 6.514, 8.464], [2.411, 8.58, 6.438], [6.914, 4.845, 7.632], [3.538, 1.29, 13.483], [8.411, 7.38, 8.171], [4.238, 10.401, 10.411], [9.474, 9.85, 15.2], [1.328, 2.194, 10.689], [0.404, 7.352, 8.567], [8.251, 6.157, 5.848], [1.647, 2.975, 7.646], [6.047, 0.08, 6.282], [4.21, 9.075, 11.387], [5.942, 1.275, 8.618], [6.697, 2.386, 11.164], [10.173, 9.781, 6.023], [5.554, 0.019, 9.517], [8.738, 3.546, 5.864], [1.934, 3.512, 11.358], [0.667, 8.96, 8.588], [5.276, 2.463, 11.892], [7.184, 10.161, 13.442], [3.773, 5.196, 10.891], [0.338, 5.756, 18.97], [2.008, 4.528, 22.031], [9.005, 4.522, 22.037], [0.256, 0.386, 21.739], [0.261, 7.111, 23.132], [7.219, 9.04, 19.067], [5.419, 9.554, 19.962], [7.259, 5.637, 21.752], [6.652, 3.535, 15.934], [7.259, 0.388, 21.746], [5.51, 5.968, 23.563], [0.24, 3.108, 21.548], [3.757, 1.858, 23.132], [9.947, 2.883, 16.912], [2.006, 0.718, 23.549], [1.294, 0.04, 13.968], [5.504, 3.156, 23.516], [7.173, 3.509, 17.971], [2.016, 8.411, 23.495], [3.775, 8.36, 21.544], [0.252, 1.86, 23.131], [6.993, 5.935, 17.182], [3.766, 7.113, 23.131], [2.863, 2.279, 15.967], [9.012, 8.408, 23.509], [1.493, 2.005, 18.966], [2.012, 5.971, 23.555], [1.999, 3.158, 23.498], [5.511, 9.773, 22.027], [2.482, 5.623, 18.606], [9.008, 0.713, 23.557], [3.76, 0.388, 21.737], [5.516, 8.41, 23.507], [7.324, 2.206, 19.516], [0.191, 0.479, 19.217], [5.51, 4.522, 22.04], [2.721, 9.214, 17.089], [0.015, 7.632, 19.441], [9.449, 1.972, 19.517], [7.044, 9.792, 15.433], [5.502, 0.713, 23.555], [1.854, 9.901, 19.903], [2.107, 4.201, 19.976], [7.255, 1.859, 23.139], [7.97, 9.036, 17.106], [9.007, 9.772, 22.03], [1.876, 5.435, 14.948], [9.014, 5.966, 23.561], [3.765, 3.109, 21.551], [7.725, 1.422, 15.871], [3.763, 5.635, 21.747], [3.603, 9.108, 19.114], [1.495, 4.427, 17.328], [8.354, 7.102, 19.28], [5.412, 2.202, 19.85], [8.998, 3.156, 23.515], [7.253, 3.106, 21.554], [2.009, 9.777, 22.024], [3.865, 3.957, 18.066], [0.257, 5.634, 21.746], [3.55, 2.554, 19.42], [5.963, 7.957, 15.31], [0.177, 3.605, 18.812], [8.809, 4.382, 19.812], [5.494, 2.598, 14.574], [9.623, 4.294, 12.736], [3.522, 0.484, 16.442], [9.262, 9.486, 19.837], [0.255, 8.359, 21.546], [7.263, 7.113, 23.138], [3.092, 4.235, 16.044], [7.265, 8.357, 21.549], [1.439, 8.468, 16.628], [3.767, 0.673, 18.377], [9.023, 4.894, 14.0], [9.548, 9.349, 16.808], [1.131, 8.218, 15.096], [0.863, 6.643, 13.989], [5.376, 6.778, 16.59], [9.566, 1.502, 15.761], [5.101, 4.896, 15.777], [5.359, 7.95, 18.122], [0.287, 9.421, 14.339], [1.846, 5.95, 12.424], [10.244, 0.316, 17.272], [5.327, 0.044, 15.959], [2.241, 7.488, 19.317], [0.167, 8.361, 17.569], [5.815, 5.185, 19.823], [8.424, 8.998, 11.333], [7.391, 5.414, 18.998], [7.303, 0.452, 18.733], [1.938, 0.888, 11.422], [3.479, 6.389, 16.953]]}, "structure_after_r2SCAN": {"cell_angstrom": [10.5, 10.5, 29.0], "elements": "O O O O O O Si Si Si O O O Si O Si Si Si Si O O O O O Si O O O Si O O Si O O O Si O O O Si O O Si O O O O O Si Si O Si O O O O O Si O O Si O Si O Si Si Si O O Si O O O O Hf Hf O Hf Hf O O Hf O O O Hf O O O O O O O Hf O Hf O O O O O Hf Hf O O O Hf Hf Hf O Hf O Hf O O O Hf O Hf O O O O O Hf O O O O O Hf O O Hf O Hf O O O Hf O O Hf Hf O Be O Be Be O Nb Nb Nb O O Be O O O O O O O Nb O O O", "tags": "1100110000001101000110000111010110110110110000010000101110000101010101111222211212222121212221212122212221121111211212122121111222121111111122121111111111111111111111", "positions_angstrom": [[0.004, 8.364, 12.527], [0.247, 9.261, 10.116], [2.245, 6.961, 6.224], [9.739, 0.756, 5.437], [3.18, 9.434, 12.534], [5.741, 8.854, 11.574], [4.377, 3.445, 7.005], [8.325, 4.834, 6.785], [2.793, 5.748, 7.152], [3.972, 4.904, 6.373], [1.731, 2.239, 9.075], [9.006, 8.667, 5.765], [2.415, 0.353, 12.835], [9.473, 6.315, 14.068], [6.05, 4.673, 9.013], [7.067, 9.761, 11.832], [5.438, 9.182, 6.841], [8.047, 7.608, 6.562], [8.058, 1.578, 7.208], [10.145, 2.198, 10.91], [3.679, 7.765, 10.603], [2.16, 9.079, 7.974], [0.265, 2.458, 7.014], [9.608, 6.411, 8.796], [4.755, 3.789, 8.565], [6.82, 3.599, 10.03], [7.819, 4.327, 14.427], [9.793, 8.307, 11.085], [3.973, 8.956, 6.166], [9.964, 2.132, 13.661], [6.451, 1.424, 7.085], [6.617, 0.563, 10.726], [3.411, 4.035, 13.176], [10.213, 9.863, 7.644], [9.425, 2.796, 12.274], [7.883, 2.273, 12.08], [1.187, 9.284, 5.567], [5.672, 6.116, 9.602], [4.412, 2.718, 13.262], [9.506, 5.06, 7.898], [9.478, 6.781, 10.423], [2.589, 4.769, 11.926], [5.422, 9.258, 8.484], [1.712, 4.614, 7.624], [3.032, 2.526, 6.891], [6.487, 8.022, 6.435], [5.645, 2.652, 6.373], [4.078, 6.401, 9.889], [9.346, 2.083, 6.348], [3.34, 6.514, 8.464], [2.411, 8.58, 6.438], [6.914, 4.845, 7.632], [3.587, 1.332, 13.381], [8.411, 7.38, 8.171], [4.131, 10.418, 10.328], [9.463, 10.065, 14.926], [1.239, 2.213, 10.642], [0.404, 7.352, 8.567], [8.251, 6.157, 5.848], [1.647, 2.975, 7.646], [6.047, 0.08, 6.282], [4.15, 9.096, 11.32], [5.942, 1.275, 8.618], [6.645, 2.41, 11.131], [10.173, 9.781, 6.023], [5.49, 0.033, 9.499], [8.738, 3.546, 5.864], [1.74, 3.581, 11.288], [0.667, 8.96, 8.588], [5.237, 2.604, 11.852], [7.12, 10.279, 13.295], [3.703, 5.157, 10.819], [0.153, 6.042, 18.569], [1.779, 4.868, 21.631], [8.776, 4.862, 21.637], [0.028, 0.726, 21.339], [0.033, 7.451, 22.732], [7.012, 9.257, 18.743], [5.178, 9.822, 19.548], [7.03, 5.977, 21.352], [6.507, 3.995, 15.698], [7.03, 0.728, 21.346], [5.282, 6.308, 23.163], [0.012, 3.448, 21.148], [3.529, 2.198, 22.732], [9.747, 3.152, 16.607], [1.778, 1.058, 23.149], [1.464, 0.109, 14.092], [5.276, 3.496, 23.116], [6.999, 3.719, 17.673], [1.788, 8.751, 23.095], [3.546, 8.7, 21.144], [0.024, 2.2, 22.731], [6.809, 6.0, 16.716], [3.537, 7.454, 22.732], [2.553, 2.481, 15.637], [8.783, 8.749, 23.109], [1.254, 2.3, 18.668], [1.783, 6.312, 23.155], [1.771, 3.498, 23.098], [5.283, 10.113, 21.628], [2.281, 5.911, 18.237], [8.779, 1.053, 23.157], [3.532, 0.728, 21.337], [5.287, 8.75, 23.107], [7.067, 2.392, 19.174], [-0.054, 0.805, 18.937], [5.282, 4.862, 21.64], [2.586, 9.38, 16.779], [-0.193, 7.896, 19.102], [9.184, 2.272, 19.205], [6.84, 10.085, 15.27], [5.274, 1.053, 23.155], [1.628, 10.207, 19.54], [1.921, 4.495, 19.591], [7.027, 2.2, 22.739], [7.853, 9.256, 16.792], [8.778, 10.112, 21.63], [1.647, 5.5, 14.648], [8.786, 6.306, 23.161], [3.537, 3.449, 21.151], [7.618, 1.6, 15.545], [3.534, 5.975, 21.347], [3.334, 9.444, 18.777], [1.337, 4.663, 16.991], [8.167, 7.361, 18.898], [5.154, 2.384, 19.508], [8.77, 3.496, 23.115], [7.025, 3.446, 21.154], [1.781, 10.117, 21.624], [3.735, 4.207, 17.672], [0.029, 5.974, 21.346], [3.33, 2.816, 19.028], [5.736, 8.243, 14.988], [-0.033, 3.91, 18.462], [8.614, 4.733, 19.433], [5.274, 2.836, 14.574], [9.478, 4.374, 12.344], [3.226, 0.666, 16.0], [9.036, 9.773, 19.479], [0.027, 8.699, 21.146], [7.035, 7.453, 22.738], [2.941, 4.379, 15.72], [7.036, 8.698, 21.149], [1.312, 8.604, 16.385], [3.452, 0.95, 17.961], [8.852, 5.002, 13.584], [9.417, 9.594, 16.499], [1.007, 8.256, 14.895], [0.685, 6.75, 13.746], [5.156, 7.039, 16.223], [9.442, 1.718, 15.49], [4.894, 5.242, 15.336], [5.436, 8.013, 17.829], [0.258, 9.544, 14.201], [1.719, 6.084, 12.176], [10.058, 0.584, 17.002], [5.087, 0.264, 15.725], [2.019, 7.765, 18.974], [0.008, 8.631, 17.256], [5.595, 5.421, 19.439], [8.338, 9.066, 11.168], [7.172, 5.685, 18.612], [7.065, 0.676, 18.321], [1.838, 0.945, 11.448], [3.279, 6.698, 16.604]]}, "run_times": ["melt and quench of 2 cells with the learned potential PET-MAD, 64 runs (166 atoms): 3,505 to 8,430 s each on 4 vCPUs (AMD EPYC).", "r²SCAN relaxation, 128 runs (166 atoms): 115 to 928 s each on 16 vCPUs (AMD EPYC, Intel Xeon).", "HSE06 single point, 4 runs (166 atoms): 408 to 660 s each on 16 vCPUs (AMD EPYC, Intel Xeon)."]}